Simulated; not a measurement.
{"formula": "Ca3FeAlHf2SiO12", "space_group": "I-42d", "property": "relaxed structure and formation energy", "method": {"name": "r²SCAN+U (U = 2.5 eV on Fe)", "program": "dft", "known_error": "On oxides and halides with a U in our tests, it missed measured formation enthalpies by 0.03 eV per atom and volumes by 1% on average. Its competing phases and elements may have used any of our builds. Put on one zero, their energies agreed within 0.13 meV per atom in nine of ten, but about one magnetic run in fifty ended in another state."}, "notes": ["A learned potential took the relaxation's first steps, and DFT finished it. No distortion of lower symmetry was looked for, except any that an order of spins or orbitals brings, so the crystal may be unstable against one.", "The values with spin–orbit coupling rest on a further run, with no atom moved and the spins started along c. All the others leave it out.", "The hull is built from a list of measured and predicted phases of these elements, in the same method. Most of those were relaxed by a learned potential and then loosely by DFT, which in a few left the potential's cell as it was.", "The energies of the metals with a U, and of O₂, F₂ and Cl₂, each have a shift that is fitted to measured formation enthalpies.", "A label such as Ca1 counts that element's sites, in the structure's order.", "Our list of phases has no other structure of this formula, so none was compared.", "The relaxed crystal is itself among the listed phases, one from the Materials Project.", "In our tests on oxides, the gap in r²SCAN with a U missed measured ones by 0.5 eV on average, and was about as often too wide as too narrow.", "r²SCAN+U can choose the wrong magnetic order, or give one to a crystal that really has none."], "values": {"formation_energy_eV_per_atom": -3.373, "energy_above_hull_meV_per_atom": 0, "band_gap_eV": 3.35, "gap_is_direct": true, "least_direct_gap_eV": 3.35, "density_g_per_cm3": 5.29, "volume_Å3_per_atom": 12.24, "magnetic_order": "antiferromagnetic", "kind_of_order_is_decided_in_this_method": true, "net_moment_μB_per_formula_unit": 0.0, "formation_energy_with_spin_orbit_eV_per_atom": -3.372, "band_gap_with_spin_orbit_eV": 3.34, "dimensions_of_bonding": 3, "is_polar": false, "nearest_neighbours_Å": {"Si–O": 1.64, "Al–O": 1.78, "Fe–O": 1.88, "Hf–O": 2.05, "Ca–O": 2.36}, "neighbours": {"Ca1, Ca2 and Ca3": "8 O at 2.36 to 2.70 Å", "Fe": "4 O (2 at 1.88 and 2 at 1.89 Å) [FeO₄ tetrahedron, angles 96 to 118°]", "Al": "4 O at 1.78 Å [AlO₄ tetrahedron, angles 100 to 116°]", "Hf": "6 O at 2.05 to 2.12 Å [HfO₆ octahedron, angles 84 to 94°]", "Si1 and Si2": "4 O at 1.64 Å [SiO₄ tetrahedron, angles 104 to 112°]", "O1 and O5": "1 Fe at 1.88 to 1.89 Å, 1 Hf at 2.06 to 2.07 Å (Fe–O–Hf 123 to 126°) and 2 Ca at 2.36 to 2.46 Å", "O2 and O6": "1 Al at 1.78 Å, 1 Hf at 2.05 to 2.06 Å (Al–O–Hf 129 to 133°) and 2 Ca at 2.40 to 2.57 Å", "O3 and O4": "1 Si at 1.64 Å, 1 Hf at 2.12 Å (Si–O–Hf 135 to 139°) and 2 Ca at 2.45 to 2.70 Å"}, "shortest_distances_of_other_pairs_Å": {"Ca–Si": 3.1, "Ca–Al": 3.12, "Ca–Fe": 3.16, "Ca–Hf": 3.46, "Al–Hf": 3.47, "Hf–Si": 3.48, "Fe–Hf": 3.48, "Fe–Al": 3.81, "Ca–Ca": 3.82, "Al–Si": 3.84, "Fe–Si": 3.84}, "lowest_mixture_of_other_formulas": [{"formula": "Ca3Fe2Hf2SiO12", "space_group": "I4_1/acd", "share_of_atoms": 0.5, "formation_energy_eV_per_atom": -3.154, "structure_is_from": "the Materials Project"}, {"formula": "Ca2Al2Hf2O9", "space_group": "Pbcn", "share_of_atoms": 0.25, "formation_energy_eV_per_atom": -3.639, "structure_is_by_analogy": true}, {"formula": "Ca3Al2Si3O12", "space_group": "Ia-3d", "share_of_atoms": 0.167, "formation_energy_eV_per_atom": -3.401, "structure_is_from": "the Materials Project"}, {"formula": "CaHfO3", "space_group": "Pnma", "share_of_atoms": 0.083, "formation_energy_eV_per_atom": -3.742, "structure_is_from": "the Materials Project"}], "energy_above_that_mixture_meV_per_atom": -7}, "structure": {"cell": {"a": 12.568, "c": 12.394}, "sites": [["Ca", "8c", 0, 0, 0.2501], ["Ca", "8d", 0.1231, 0.25, 0.125], ["Ca", "8d", 0.6265, 0.25, 0.125], ["Fe", "8d", 0.3743, 0.25, 0.125], ["Al", "8d", 0.8745, 0.25, 0.125], ["Hf", "16e", -0.0004, 0.248, 0.8752], ["Si", "4a", 0, 0, 0], ["Si", "4b", 0, 0, 0.5], ["O", "16e", 0.0265, 0.1896, 0.7216], ["O", "16e", 0.0341, 0.6984, 0.0285], ["O", "16e", 0.0417, 0.0947, 0.4191], ["O", "16e", 0.0469, 0.5912, 0.3317], ["O", "16e", 0.1525, 0.7255, 0.8201], ["O", "16e", 0.1526, 0.2164, 0.9226]], "relaxed_in": "r²SCAN+U (U = 2.5 eV on Fe)", "before_relaxation": {"source": "a calculated one from the Materials Project", "space_group": "I-42d", "cell": {"a": 12.674, "c": 12.516}, "sites": [["Ca", "8c", 0, 0, 0.249], ["Ca", "8d", 0.1241, 0.25, 0.125], ["Ca", "8d", 0.6252, 0.25, 0.125], ["Fe", "8d", 0.3742, 0.25, 0.125], ["Al", "8d", 0.8745, 0.25, 0.125], ["Hf", "16e", 0.0006, 0.2487, 0.8762], ["Si", "4a", 0, 0, 0], ["Si", "4b", 0, 0, 0.5], ["O", "16e", 0.0271, 0.1911, 0.7233], ["O", "16e", 0.0333, 0.698, 0.029], ["O", "16e", 0.043, 0.0944, 0.4187], ["O", "16e", 0.0447, 0.593, 0.3313], ["O", "16e", 0.1511, 0.7255, 0.8222], ["O", "16e", 0.1533, 0.2172, 0.9234]]}}, "notes_on_the_results": {"notes": ["Through its 8 O, Ca1 shares edges with 4 Ca, 4 Hf and 2 Si, and corners with 2 Fe and 2 Al. Through its 8 O, Ca2 shares edges with 4 Ca, 1 Fe, 1 Al and 4 Hf, and corners with 2 Al and 2 Si. Through its 8 O, Ca3 shares edges with 4 Ca, 1 Fe, 1 Al and 4 Hf, and corners with 2 Fe and 2 Si. Through its 4 O, Fe shares edges with 2 Ca, and corners with 4 Ca and 4 Hf. Through its 4 O, Al shares edges with 2 Ca, and corners with 4 Ca and 4 Hf. Through its 6 O, Hf shares edges with 6 Ca, and corners with 2 Fe, 2 Al and 2 Si. Through its 4 O, each Si shares edges with 2 Ca, and corners with 4 Ca and 4 Hf.", "The formation energy is relative to fcc Ca, Fe's fitted energy, fcc Al, hcp Hf, diamond Si and O₂'s fitted energy.", "Occupations of the d shells' natural orbitals, out of 1 for each spin, with U = 2.5 eV on Fe: Fe, majority 1.00, 0.99 × 4 and minority 0.23, 0.21, 0.18, 0.13, 0.11.", "The band gap is direct, at the zone-boundary point k = (1, 0, 0). The conduction bands are as low at Γ, to within 0.01 eV. Here k is in the reciprocal axes of the conventional cell."]}, "run_times": {"relaxation_and_ground_state": ["The learned potential PET-OMat, first guess at the structure, which DFT may not use (80 atoms): 17 s on 4 vCPUs (AMD EPYC).", "r²SCAN+U single point, 4 runs (80 atoms, spin-polarised): from 71 s (16 k-points) to 11 min (45 k-points) on 4 vCPUs, summing to 19 min.", "r²SCAN+U single point, 7 runs (light settings): from 18 s (80 atoms, 16 k-points) to 2.3 min (160 atoms, 8 k-points, spin-polarised) on 16 vCPUs, summing to 8.0 min.", "r²SCAN+U relaxation (80 atoms, 16 k-points, spin-polarised, 5 steps): 8 s on one H100 GPU.", "r²SCAN+U single point with band energies (80 atoms, 45 k-points, bands at 21 k-points, spin-polarised): 4.1 min on 16 vCPUs (Intel Xeon).", "r²SCAN+U single point with band energies (80 atoms, 45 k-points, bands at 23 k-points, spin-polarised): 11 s on one H100 GPU.", "r²SCAN+U single point with band energies (80 atoms, 2×2×2 k-mesh, bands at 11 k-points, spin-polarised): 4.9 min on 4 vCPUs (Intel Xeon 6975P-C).", "r²SCAN+U+SOC single point with band energies (80 atoms, 2×2×2 k-mesh, bands at 11 k-points): 10 s on one H100 GPU.", "Together these used 4.8 vCPU-hours and 29 s of an H100."]}}